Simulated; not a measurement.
{"formula": "Cu2NiSnSe4", "space_group": "P1", "property": "Bader charges", "method": {"name": "r²SCAN, with Bader's analysis of the density", "program": "our DFT code", "known_error": "In our tests on over 100 crystals, our DFT code's and VASP's mean charges of an element differed by 0.01 e in the median, and by about 0.3 e at most, in perchlorates, where our DFT code's match a calculation with all the electrons."}, "notes": ["A Bader charge is not an oxidation state: in a salt it's usually smaller, and in an alloy it also counts how the atoms share the space.", "Our own script averages the atoms' charges, and gives any maximum of the density on a bond between two like atoms of a non-metal or metalloid to those atoms.", "The values leave out spin–orbit coupling.", "The remaining notes are on the crystal's structure and ground state.", "r²SCAN can choose the wrong magnetic order, or give one to a crystal that really has none."], "caution": "The crystal's structure or ground state is in some doubt; see the notes after the results.", "structure": {"cell": {"a": 5.675, "b": 6.835, "c": 10.575, "alpha": 77.96, "beta": 74.47, "gamma": 65.5}, "sites": [["Cu", "1a", 0, 0, 0], ["Cu", "1a", 0.006, 0.5003, 0.4993], ["Cu", "1a", 0.2303, 0.3767, 0.1244], ["Cu", "1a", 0.2791, 0.87, 0.6264], ["Ni", "1a", 0.7418, 0.1421, 0.384], ["Ni", "1a", 0.7688, 0.6067, 0.8678], ["Sn", "1a", 0.4959, 0.7532, 0.2496], ["Sn", "1a", 0.5097, 0.2438, 0.7523], ["Se", "1a", 0.0851, 0.0805, 0.1906], ["Se", "1a", 0.1204, 0.5809, 0.681], ["Se", "1a", 0.3667, 0.4174, 0.3112], ["Se", "1a", 0.3816, 0.909, 0.8228], ["Se", "1a", 0.6218, 0.3188, 0.9543], ["Se", "1a", 0.6446, 0.8227, 0.4428], ["Se", "1a", 0.8836, 0.6875, 0.0463], ["Se", "1a", 0.9127, 0.1759, 0.557]], "relaxed_in": "r²SCAN", "starting_structure": "a calculated one from the Materials Project"}, "values": {"mean_charges_e": {"Cu": 0.44, "Ni": 0.59, "Sn": 1.19, "Se": -0.66}, "mean_basin_volumes_Å3": {"Cu": 15.1, "Ni": 14.5, "Sn": 21.8, "Se": 28.1}}, "ground_state": {"method": "r²SCAN", "program": "our DFT code", "energy_above_hull_meV_per_atom": 23, "magnetic_order": "antiferromagnetic"}, "notes_on_the_results": {"notes": ["The remaining notes are on the crystal's structure and ground state.", "The crystal's relaxation began in space group I-4 with 8 atoms in the primitive cell, and didn't keep that symmetry.", "Calculated moments can open a gap as narrow as this crystal's in one that is really a metal, as r²SCAN's do in TaSe₂, though a real gap may also be wider."]}, "run_times": {"this_property": ["Our DFT code, r²SCAN single point with Bader charges (32 atoms, 256 k-points, spin-polarised): 18 min on 32 vCPUs (AMD EPYC)."]}}